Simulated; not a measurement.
{"series": "Core levels after adsorption of the methylaluminium chlorides on amorphous InGaZnO₄ with 6.9 OH per nm²", "what_changes": "the number of Cl", "about": "These values are gathered from the members' own records, and the series may have further members that aren't given here. A pair of members is compared in the methods that have both. The methods disagree on it if two put it in opposite orders, each by more than any stated margin, and it's otherwise too close to tell if one is within that margin. Signs are counted likewise. A percentage is null where the mean size is within the margin. Agreement between methods doesn't show that they're right.", "quantities": [{"quantity": "Al 2p3/2 binding energy from the clean face's vacuum level, in eV", "methods_and_checks": ["Plane-wave PAW DFT in VASP 6.6.1, as the difference of total energies with and without a core hole, corrected on a surface for the hole's periodic images. Each functional takes the same structure, which r²SCAN+rVV10 in our DFT code relaxed, mostly from a learned potential's proposal. Each element's binding energies are tied to one measured line, so the functionals' agreement on their size shows little, and it's their changes between members that test them. The runs have a frozen core, and on our test molecules r²SCAN's 2p shifts of Al, Si, P and S were on average 6 to 7% larger than all-electron PySCF's, by up to 0.6 eV, and some metals' were off by as large a share or more. A small shift whose initial- and final-state parts nearly cancel can be off by a larger one. A member with unlike atoms of an element gives the sort that its note names. Unless the quantity names an element, that atom can be of another element from one member to the next, as the one that binds comes first. Outside metals each face has its own zero, its vacuum level, so a change of binding energy between faces includes that of their potentials, and spectra wouldn't show it as it stands. Members can differ in their site and coverage, and their own records have the known errors."], "members": [{"member": "AlMe3", "note": "2p3/2 of Al in AlMe3, bonded to 3 C, and to O of the surface; its sort is unchecked against measurements", "r²SCAN": 77.0, "HSE06": 76.96, "PBEsol": 76.9}, {"member": "AlMe2Cl", "note": "2p3/2 of Al in AlMe2Cl, bonded to 2 C and Cl, and to O of the surface; its sort is unchecked against measurements", "r²SCAN": 78.32, "HSE06": 78.31, "PBEsol": 78.15}, {"member": "AlCl3", "note": "2p3/2 of Al in AlCl3, bonded to 3 Cl, and to O of the surface; its sort is unchecked against measurements", "r²SCAN": 79.48, "HSE06": 79.47, "PBEsol": 79.23}], "agreement": {"margin": 0.1, "all methods": {"on_each_member's_sign": {"agree": 3, "disagree": 0}, "on_each_pair's_order": {"agree": 3, "disagree": 0}}, "HSE06 against r²SCAN": {"on_each_member's_sign": {"agree": 3, "disagree": 0}, "on_each_pair's_order": {"agree": 3, "disagree": 0}, "mean_difference": -0.02, "mean_absolute_difference_as_percent_of_the_mean_size": 0.0, "mean_absolute_difference_in_changes_between_members_as_percent_of_their_mean_size": 1.2}, "PBEsol against r²SCAN": {"on_each_member's_sign": {"agree": 3, "disagree": 0}, "on_each_pair's_order": {"agree": 3, "disagree": 0}, "mean_difference": -0.173, "mean_absolute_difference_as_percent_of_the_mean_size": 0.2, "mean_absolute_difference_in_changes_between_members_as_percent_of_their_mean_size": 6.0}}}, {"quantity": "shift of the named atom's line from the free molecule's, in eV", "methods_and_checks": ["Plane-wave PAW DFT in VASP 6.6.1, as the difference of total energies with and without a core hole, corrected on a surface for the hole's periodic images. Each functional takes the same structure, which r²SCAN+rVV10 in our DFT code relaxed, mostly from a learned potential's proposal. Each element's binding energies are tied to one measured line, so the functionals' agreement on their size shows little, and it's their changes between members that test them. The runs have a frozen core, and on our test molecules r²SCAN's 2p shifts of Al, Si, P and S were on average 6 to 7% larger than all-electron PySCF's, by up to 0.6 eV, and some metals' were off by as large a share or more. A small shift whose initial- and final-state parts nearly cancel can be off by a larger one. A member with unlike atoms of an element gives the sort that its note names. Unless the quantity names an element, that atom can be of another element from one member to the next, as the one that binds comes first. Outside metals each face has its own zero, its vacuum level, so a change of binding energy between faces includes that of their potentials, and spectra wouldn't show it as it stands. Members can differ in their site and coverage, and their own records have the known errors."], "members": [{"member": "AlMe3", "note": "2p3/2 of Al in AlMe3, bonded to 3 C, and to O of the surface; counted from free AlMe3's Al bonded to 3 C; its sort is unchecked against measurements", "r²SCAN": -2.34, "HSE06": -2.34, "PBEsol": -2.42}, {"member": "AlMe2Cl", "note": "2p3/2 of Al in AlMe2Cl, bonded to 2 C and Cl, and to O of the surface; counted from free AlMe2Cl's Al bonded to 2 C and Cl; its sort is unchecked against measurements", "r²SCAN": -2.14, "HSE06": -2.12, "PBEsol": -2.22}, {"member": "AlCl3", "note": "2p3/2 of Al in AlCl3, bonded to 3 Cl, and to O of the surface; counted from free AlCl3's Al bonded to 3 Cl; its sort is unchecked against measurements", "r²SCAN": -3.15, "HSE06": -3.17, "PBEsol": -3.17}], "agreement": {"margin": 0.1, "all methods": {"on_each_member's_sign": {"agree": 3, "disagree": 0}, "on_each_pair's_order": {"agree": 3, "disagree": 0}}, "HSE06 against r²SCAN": {"on_each_member's_sign": {"agree": 3, "disagree": 0}, "on_each_pair's_order": {"agree": 3, "disagree": 0}, "mean_difference": 0.0, "mean_absolute_difference_as_percent_of_the_mean_size": 0.5, "mean_absolute_difference_in_changes_between_members_as_percent_of_their_mean_size": 4.0}, "PBEsol against r²SCAN": {"on_each_member's_sign": {"agree": 3, "disagree": 0}, "on_each_pair's_order": {"agree": 3, "disagree": 0}, "mean_difference": -0.06, "mean_absolute_difference_as_percent_of_the_mean_size": 2.4, "mean_absolute_difference_in_changes_between_members_as_percent_of_their_mean_size": 5.9}}}, {"quantity": "C 1s binding energy from the clean face's vacuum level, in eV", "methods_and_checks": ["Plane-wave PAW DFT in VASP 6.6.1, as the difference of total energies with and without a core hole, corrected on a surface for the hole's periodic images. Each functional takes the same structure, which r²SCAN+rVV10 in our DFT code relaxed, mostly from a learned potential's proposal. Each element's binding energies are tied to one measured line, so the functionals' agreement on their size shows little, and it's their changes between members that test them. The runs have a frozen core, and on our test molecules r²SCAN's 2p shifts of Al, Si, P and S were on average 6 to 7% larger than all-electron PySCF's, by up to 0.6 eV, and some metals' were off by as large a share or more. A small shift whose initial- and final-state parts nearly cancel can be off by a larger one. A member with unlike atoms of an element gives the sort that its note names. Unless the quantity names an element, that atom can be of another element from one member to the next, as the one that binds comes first. Outside metals each face has its own zero, its vacuum level, so a change of binding energy between faces includes that of their potentials, and spectra wouldn't show it as it stands. Members can differ in their site and coverage, and their own records have the known errors."], "members": [{"member": "AlMe3", "note": "1s of C in AlMe3, bonded to 3 H and Al; the mean of 1 at 287.68 and 2 at 287.86 in r²SCAN; its sort is unchecked against measurements", "r²SCAN": 287.8, "HSE06": 287.86, "PBEsol": 287.84}, {"member": "AlMe2Cl", "note": "1s of C in AlMe2Cl, bonded to 3 H and Al; the mean of 1 at 288.16 and 1 at 288.33 in r²SCAN; its sort is unchecked against measurements", "r²SCAN": 288.25, "HSE06": 288.33, "PBEsol": 288.28}], "agreement": {"margin": 0.1, "all methods": {"on_each_member's_sign": {"agree": 2, "disagree": 0}, "on_each_pair's_order": {"agree": 1, "disagree": 0}}, "HSE06 against r²SCAN": {"on_each_member's_sign": {"agree": 2, "disagree": 0}, "on_each_pair's_order": {"agree": 1, "disagree": 0}, "mean_difference": 0.07, "mean_absolute_difference_as_percent_of_the_mean_size": 0.0, "mean_absolute_difference_in_changes_between_members_as_percent_of_their_mean_size": 4.4}, "PBEsol against r²SCAN": {"on_each_member's_sign": {"agree": 2, "disagree": 0}, "on_each_pair's_order": {"agree": 1, "disagree": 0}, "mean_difference": 0.035, "mean_absolute_difference_as_percent_of_the_mean_size": 0.0, "mean_absolute_difference_in_changes_between_members_as_percent_of_their_mean_size": 2.2}}}, {"quantity": "shift from the substrate's own line, of a surface atom that the species has changed, in eV", "methods_and_checks": ["Plane-wave PAW DFT in VASP 6.6.1, as the difference of total energies with and without a core hole, corrected on a surface for the hole's periodic images. Each functional takes the same structure, which r²SCAN+rVV10 in our DFT code relaxed, mostly from a learned potential's proposal. Each element's binding energies are tied to one measured line, so the functionals' agreement on their size shows little, and it's their changes between members that test them. The runs have a frozen core, and on our test molecules r²SCAN's 2p shifts of Al, Si, P and S were on average 6 to 7% larger than all-electron PySCF's, by up to 0.6 eV, and some metals' were off by as large a share or more. A small shift whose initial- and final-state parts nearly cancel can be off by a larger one. A member with unlike atoms of an element gives the sort that its note names. Unless the quantity names an element, that atom can be of another element from one member to the next, as the one that binds comes first. Outside metals each face has its own zero, its vacuum level, so a change of binding energy between faces includes that of their potentials, and spectra wouldn't show it as it stands. Members can differ in their site and coverage, and their own records have the known errors."], "members": [{"member": "AlMe3", "note": "1s of surface O bonded to H and Ga, and to Al of the species; its sort is unchecked against measurements", "r²SCAN": 2.63, "HSE06": 2.66, "PBEsol": 2.46}, {"member": "AlMe2Cl", "note": "2p3/2 of surface Zn bonded to 3 O, and to Cl of the species; its sort is unchecked against measurements", "r²SCAN": 0.69, "HSE06": 0.7, "PBEsol": 0.66}, {"member": "AlCl3", "note": "1s of surface O bonded to Zn and Ga, and to Al of the species; its sort is unchecked against measurements", "r²SCAN": 0.91, "HSE06": 0.9, "PBEsol": 0.9}], "agreement": {"margin": 0.1, "all methods": {"on_each_member's_sign": {"agree": 3, "disagree": 0}, "on_each_pair's_order": {"agree": 3, "disagree": 0}}, "HSE06 against r²SCAN": {"on_each_member's_sign": {"agree": 3, "disagree": 0}, "on_each_pair's_order": {"agree": 3, "disagree": 0}, "mean_difference": 0.01, "mean_absolute_difference_as_percent_of_the_mean_size": 1.2, "mean_absolute_difference_in_changes_between_members_as_percent_of_their_mean_size": 2.1}, "PBEsol against r²SCAN": {"on_each_member's_sign": {"agree": 3, "disagree": 0}, "on_each_pair's_order": {"agree": 3, "disagree": 0}, "mean_difference": -0.07, "mean_absolute_difference_as_percent_of_the_mean_size": 5.0, "mean_absolute_difference_in_changes_between_members_as_percent_of_their_mean_size": 8.2}}}, {"quantity": "Cl 2p3/2 binding energy from the clean face's vacuum level, in eV", "methods_and_checks": ["Plane-wave PAW DFT in VASP 6.6.1, as the difference of total energies with and without a core hole, corrected on a surface for the hole's periodic images. Each functional takes the same structure, which r²SCAN+rVV10 in our DFT code relaxed, mostly from a learned potential's proposal. Each element's binding energies are tied to one measured line, so the functionals' agreement on their size shows little, and it's their changes between members that test them. The runs have a frozen core, and on our test molecules r²SCAN's 2p shifts of Al, Si, P and S were on average 6 to 7% larger than all-electron PySCF's, by up to 0.6 eV, and some metals' were off by as large a share or more. A small shift whose initial- and final-state parts nearly cancel can be off by a larger one. A member with unlike atoms of an element gives the sort that its note names. Unless the quantity names an element, that atom can be of another element from one member to the next, as the one that binds comes first. Outside metals each face has its own zero, its vacuum level, so a change of binding energy between faces includes that of their potentials, and spectra wouldn't show it as it stands. Members can differ in their site and coverage, and their own records have the known errors."], "members": [{"member": "AlMe2Cl", "note": "2p3/2 of Cl in AlMe2Cl, bonded to Al, and to Zn of the surface; its sort is unchecked against measurements", "r²SCAN": 204.1, "HSE06": 204.12, "PBEsol": 204.06}, {"member": "AlCl3", "note": "2p3/2 of Cl in AlCl3, bonded to Al, and to Ga of the surface; its sort is unchecked against measurements", "r²SCAN": 204.04, "HSE06": 204.06, "PBEsol": 203.98}], "agreement": {"margin": 0.1, "all methods": {"on_each_member's_sign": {"agree": 2, "disagree": 0}, "on_each_pair's_order": {"agree": 0, "disagree": 0, "too_close_to_tell": 1}}, "HSE06 against r²SCAN": {"on_each_member's_sign": {"agree": 2, "disagree": 0}, "on_each_pair's_order": {"agree": 0, "disagree": 0, "too_close_to_tell": 1}, "mean_difference": 0.02, "mean_absolute_difference_as_percent_of_the_mean_size": 0.0, "mean_absolute_difference_in_changes_between_members_as_percent_of_their_mean_size": null}, "PBEsol against r²SCAN": {"on_each_member's_sign": {"agree": 2, "disagree": 0}, "on_each_pair's_order": {"agree": 0, "disagree": 0, "too_close_to_tell": 1}, "mean_difference": -0.05, "mean_absolute_difference_as_percent_of_the_mean_size": 0.0, "mean_absolute_difference_in_changes_between_members_as_percent_of_their_mean_size": null}}}]}